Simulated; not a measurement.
{"formula": "KHS3", "space_group": "P2_1", "property": "refractive index and optical absorption", "method": {"name": "r²SCAN by independent particles, moved to HSE06's gap, without excitons, local fields, phonons or spin–orbit coupling", "program": "dft", "known_error": "In our tests on 54 crystals with direct gaps over 1.2 eV, it missed the refractive index measured below the gap by 3% on average, while Abbe numbers were about a quarter too high, and absorption near the edge was often only half the measured."}, "notes": ["Local fields, which are strong in a molecule or a molecular ion, would lower the index most along its bonds, and can halve the birefringence.", "The onsets share the error of HSE06's gap. In our tests on 150 semiconductors to which it gave 1 to 4 eV, HSE06 missed the measured gap by 0.3 eV on average, and was up to about 1 eV too narrow in ionic ones.", "Coordinates of k are in the reciprocal axes of the conventional cell.", "The remaining notes are on the crystal's structure and ground state.", "The gap in r²SCAN is typically 20 to 30% too narrow, by our tests."], "structure": {"cell": {"a": 5.098, "b": 7.624, "c": 6.24, "beta": 107.76}, "sites": [["K", "2a", 0.0319, 0, 0.3019], ["H", "2a", 0.2634, 0.089, 0.8735], ["S", "2a", 0.0777, 0.4175, 0.2179], ["S", "2a", 0.3667, 0.6099, 0.3468], ["S", "2a", 0.4826, 0.2092, 0.9036]], "relaxed_in": "r²SCAN", "starting_structure": "a calculated one from the Alexandria database"}, "values": {"refractive_index_at_long_wavelengths": 2.0, "electronic_permittivity": 4.0, "refractive_index_at_589_nm": 2.09, "refractive_index_at_589_nm_by_polarisation": {"nearly perpendicular to the ab plane": 1.92, "along b": 2.09, "at 10° from a": 2.25}, "birefringence_at_long_wavelengths": 0.274, "birefringence_at_589_nm": 0.337, "abbe_number": 13, "onset_of_direct_absorption_at_1_per_μm_eV": 2.98, "onset_above_band_gap_eV": 0.14, "onset_of_direct_absorption_at_10_per_μm_eV": 3.31, "direct_absorption_at_589_nm_per_μm": 0, "efficiency_of_an_ideal_solar_cell_0.5_μm_thick_by_direct_absorption_percent": 4.4}, "ground_state": {"method": "r²SCAN", "program": "dft", "energy_above_hull_meV_per_atom": 28, "magnetic_order": "none"}, "notes_on_the_results": {"notes": ["Every transition is moved up by 0.82 eV, which makes the least direct gap 2.95 eV, as in HSE06. The band gap in HSE06 is 2.84 eV, and without phonons nothing is absorbed between the two.", "The transition across r²SCAN's least direct gap, at a point near k = (0.03, 0, 0.42), is weak: its Kane energy 2|p|²/m is 0.21 eV, as a mean over polarisations. The first transition at that point whose mean Kane energy is 1 eV or more lies 2.54 eV higher.", "Some polarisation reaches 1 per μm at 2.95 eV, and at 3.11 eV all of them do, a spread of 0.16 eV. The first polarisation lies along b and the last nearly perpendicular to the bc plane, 90° apart.", "Up to 10 eV, the mean ε₂, smoothed by 0.1 eV, has peaks of 1.4 at 3.4 eV, 4.1 at 4.9 eV, 4.8 at 6.2 eV and 7.8 at 8.8 eV.", "Sunlight (AM1.5G) offers 2.8 mA/cm² above the band gap of 2.84 eV, of which a film 500 nm thick on a mirror, with no reflection at its front, absorbs 1.9 by direct transitions. With only the radiative loss of a perfect absorber with that gap, a film's efficiency would be 4.4%."]}, "run_times": {"this_property": ["HSE06 single point with band energies (10 atoms, 40 k-points, bands at 4 k-points): 13 s on 16 vCPUs (AMD EPYC).", "r²SCAN single point with independent-particle optics (10 atoms, 72 k-points, 36-point k-mesh for the optics, 72 bands, k·p interpolation between the k-points): 37 s on 4 vCPUs (Intel Xeon).", "r²SCAN single point with independent-particle optics (10 atoms, 72 k-points, 1 k-point for the optics, 18 empty bands): 17 s on 4 vCPUs (Intel Xeon).", "Together these used 7.1 vCPU-minutes."]}}